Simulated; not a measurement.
{"formula": "Ni15O28", "space_group": "P1", "property": "surface energy and band edges", "of": {"face": "(1 1 -1)", "terminations": ["Ni, with 14 O at 1.44 Å beneath it as cut", "14 O, with 14 Ni at 0.95 Å beneath it as cut"]}, "method": {"name": "r²SCAN+U (U = 2.4 eV on Ni) on a slab", "program": "dft"}, "notes": ["The cut breaks 3.2 Ni–O (2.01 to 2.11 Å) bonds per nm², for the two new faces together.", "The slab's two sides differ, so its energy and stress are their means, and any pair of numbers is in the order of the terminations.", "With a U, the d or f electrons at a face may have several states, and no other was sought.", "The slab is bare and stoichiometric. A learned potential (PET-OMat) chose its cut.", "The remaining notes are on the crystal's structure and ground state.", "In our tests on oxides of divalent Mn or Ni, the gap in r²SCAN with a U was mostly too narrow, by up to 1.8 eV.", "r²SCAN+U can choose the wrong magnetic order, or give one to a crystal that really has none.", "With a U, an order of the d orbitals can distort a crystal far more than it really does."], "caution": "Some of these results are doubtful; see the notes after them.", "structure": {"cell": {"a": 7.458, "b": 8.086, "c": 8.522, "alpha": 105.38, "beta": 106.18, "gamma": 102.94}, "sites": [["Ni", "1a", 0, 0, 0], ["Ni", "1a", 0.0003, 0.4985, 0.9956], ["Ni", "1a", 0.0727, 0.2117, 0.7842], ["Ni", "1a", 0.1437, 0.9267, 0.5653], ["Ni", "1a", 0.2156, 0.6418, 0.3494], ["Ni", "1a", 0.2904, 0.3572, 0.1407], ["Ni", "1a", 0.36, 0.0708, 0.9261], ["Ni", "1a", 0.4275, 0.7851, 0.708], ["Ni", "1a", 0.5003, 0.499, 0.4965], ["Ni", "1a", 0.5713, 0.2114, 0.2852], ["Ni", "1a", 0.6359, 0.9236, 0.0694], ["Ni", "1a", 0.7083, 0.6395, 0.8531], ["Ni", "1a", 0.785, 0.3552, 0.6408], ["Ni", "1a", 0.8582, 0.0705, 0.4266], ["Ni", "1a", 0.9258, 0.782, 0.2097], ["O", "1a", 0.0276, 0.2513, 0.9939], ["O", "1a", 0.0473, 0.4348, 0.787], ["O", "1a", 0.0931, 0.9903, 0.7978], ["O", "1a", 0.118, 0.1553, 0.5767], ["O", "1a", 0.1704, 0.6997, 0.5578], ["O", "1a", 0.1908, 0.8606, 0.3392], ["O", "1a", 0.2399, 0.4142, 0.3464], ["O", "1a", 0.2654, 0.5781, 0.1434], ["O", "1a", 0.3051, 0.1264, 0.1322], ["O", "1a", 0.3367, 0.297, 0.9312], ["O", "1a", 0.377, 0.8425, 0.9175], ["O", "1a", 0.4068, 0.0126, 0.7204], ["O", "1a", 0.4476, 0.5567, 0.7012], ["O", "1a", 0.4788, 0.7261, 0.5025], ["O", "1a", 0.5222, 0.2722, 0.4912], ["O", "1a", 0.5518, 0.4394, 0.2904], ["O", "1a", 0.5929, 0.9848, 0.278], ["O", "1a", 0.6212, 0.1519, 0.0767], ["O", "1a", 0.658, 0.6967, 0.0608], ["O", "1a", 0.6949, 0.8712, 0.8661], ["O", "1a", 0.7349, 0.417, 0.8468], ["O", "1a", 0.762, 0.5819, 0.6475], ["O", "1a", 0.809, 0.1267, 0.6327], ["O", "1a", 0.8315, 0.2958, 0.4316], ["O", "1a", 0.8802, 0.8426, 0.4165], ["O", "1a", 0.9023, 0.0089, 0.2106], ["O", "1a", 0.9524, 0.5605, 0.2041], ["O", "1a", 0.9691, 0.747, 0.0007]], "relaxed_in": "r²SCAN+U (U = 2.4 eV on Ni)", "starting_structure": "a guess, made by putting other elements into another crystal's structure, and relaxing or resizing it with learned potentials", "slab": {"atoms": 215, "thickness_A": 23.9, "surface_cell": {"a": 9.63, "b": 10.07, "gamma": 103.8}}}, "values": {"mean_surface_energy_J_per_m2": null, "ionisation_energy_eV": null, "electron_affinity_eV": null}, "ground_state": {"method": "r²SCAN+U", "program": "dft", "energy_above_hull_meV_per_atom": 140, "magnetic_order": "ferrimagnetic", "kind_of_order_is_decided_in_this_method": false}, "notes_on_the_results": {"notes": ["Those differ slightly, which adds to the error of any difference between the runs, and can by itself fail a check.", "As cut, the slab has an electric field inside, from a polar cut or from charge that passes between its sides, and it wasn't relaxed. Another termination of this face needn't have one. Such a field tilts a slab's levels, and makes its energy depend on its thickness. So its figures are unreliable, and none is given as a value.", "The remaining notes are on the crystal's structure and ground state.", "The crystal's relaxation began in space group P-1 with 43 atoms in the primitive cell, and didn't keep that symmetry.", "The magnetic order is undecided, since the lowest states are too close to rank with confidence.", "Against the structure on which the magnetic orders were first compared, the lowest one's relaxation strains the crystal by up to 1.1% and shifts atoms by up to 0.12 Å."], "on_the_method": {"known_error": "None applies, since it gives no value."}}, "run_times": {"this_property": ["The learned potential PET-OMat, first guess at the structure, which DFT may not use (43 atoms): 15 s on 4 vCPUs (Intel Xeon).", "The learned potential PET-OMat, screening and relaxations of candidate slabs, 2 runs: 5.7 min (at most 96 atoms, 6 faces) and 6.4 min (at most 196 atoms, 8 faces) on 16 vCPUs (AMD EPYC).", "r²SCAN+U single point, 3 runs (spin-polarised): from 77 s (43 atoms, 72 k-points) to 40 min (215 atoms, 9 k-points, cell with vacuum) on 16 vCPUs (AMD EPYC), summing to 50 min.", "r²SCAN+U single point (215 atoms, 36 k-points, spin-polarised, cell with vacuum): 87 min on 32 vCPUs (Intel Xeon).", "r²SCAN+U single point (215 atoms, 9 k-points, spin-polarised, cell with vacuum): 3.7 h on 32 vCPUs (Intel Xeon).", "r²SCAN+U single point with band energies, 2 runs (43 atoms, bands at 1 k-point, spin-polarised): 29 s (18 k-points) and 85 s (48 k-points) on 16 vCPUs (AMD EPYC).", "HSE06 single point with band energies (43 atoms, 18 k-points, bands at 7 k-points, spin-polarised): 3.1 min on 32 vCPUs (AMD EPYC).", "Together these used 182 vCPU-hours.", "These runs were for 2 cuts of its faces together."]}}